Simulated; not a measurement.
{"fragment": "SiF3", "formula": "SiF3", "covered_by": "Si*, 9 in the cell, or 7.3 a nm²", "face": "tetragonal MoSi₂(112)", "about": "Part of a network of reactions for the thermal atomic layer deposition of MoSi2 on itself. The slab was cut from the crystal at rev-vdW-DF2's lattice (a = 3.215, c = 7.867 Å), and is 8.3 Å thick, with its lowest 57% of atoms held and Si outermost. In rev-vdW-DF2 it had the lowest surface energy of 19 endings of 9 low-index faces that aren't polar, each in its smallest cell, at chemical potentials midway between those of the film's equilibria with its two neighbouring solids. In rev-vdW-DF2's tests of this slab with Cl, CO and an adatom, a finer k-mesh than the energies' moved an energy of adsorption by up to 0.02 eV (1.8%), a wider cell (where the site was the same) by 0.03 eV (2.3%), and more held layers by 0.09 eV (7.4%), where the percentages are of those energies' mean size. Its outer atoms shift off their symmetric places, in patterns that lie within 0.02 eV a cell of one another. The film is taken to be this form of the crystal, though it may grow in another, or be amorphous.", "method": "Plane-wave PAW DFT in our DFT code. rev-vdW-DF2 made the structures and vibrations, from starts that learned potentials proposed, and r²SCAN+rVV10, optB88-vdW and RPBE are single points on those structures. optB88-vdW is close kin to rev-vdW-DF2, so their agreement shows little. RPBE has no dispersion, so it binds large fragments too weakly, to the slab and to each other. A star marks what is adsorbed. Energies are electronic, with no zero-point energy unless they say so. PET-MAD ran with D3 dispersion. The slab is Mo24Si60, with its lowest 48 atoms held, in a cell of 1.24 nm² by 25 Å, with a dipole correction. Its k-mesh is 2×2 shifted for structures and 3×3 for energies, which are extrapolated from a Gaussian smearing of 0.2 eV. Each energy had a search for lower electronic states. rev-vdW-DF2's also tested for a magnet, and the other methods have spin only where it found one. In a bond or a structure the slab's atoms are marked (s) and the layer's (l), and z is from the slab's highest atom under the layer alone. Atoms count as bonded within 1.22 times the sum of their covalent radii plus 0.1 Å, and hollows of different stacking aren't told apart. Wavenumbers are with the slab held still, so by the reduced mass the stretch of a bond to one of its atoms is too low, by up to about half where that atom is much the lighter. The layer is held still too, so the stretch of a heavy atom's bond to one of its light atoms can be several times too low. The layer serves as the surface. Its atoms stay near their places in the lowest arrangement found in which all touch the slab, and none of the slab's moves by over about 1.8 Å. Each energy is taken against that layer alone. Whatever the equation names is added to the whole layer. Whether such a layer would form, or last at a process's temperature, isn't tested here.", "the_layer_alone_in_rev-vdW-DF2": {"copies_by_their_bonds": {"Si to 1 Mo and 3 Si": 4, "Si to 1 Mo and 1 Si": 2, "Si to 1 Mo and 2 Si": 2, "Si to 2 Mo and 5 Si": 1}, "contacts_of_bonding_length_between_copies": {"Si–Si": 6}, "it_rebuilds_the_face": "It moves atoms of the slab by up to about 1.8 Å."}, "known_errors": ["Against 9 binding energies of H, O and small molecules on Ru, Rh and Ir, derived from measurements, the mean absolute error was 0.33 eV (29% of the mean size) in rev-vdW-DF2, 0.49 (43%) in r²SCAN+rVV10, 0.33 (29%) in optB88-vdW and 0.29 (25%) in RPBE. In rev-vdW-DF2, all of them were too strong. RPBE's error is mostly that of NH₃ and two alkanes, which it binds too weakly or not at all. In rev-vdW-DF2, 7 differences between them of over 0.2 eV (0.61 on average) were 25% off, and 100% had the right sign. So rev-vdW-DF2 missed our pass mark (0.2 eV and 25%, with differences under 50% off and 85% right in sign). Trends between faces are barely tested. No measured case had a halogen, a precursor or a large ligand, or was on Mo or a compound.", "That check is of clean faces. Among spectators only two values were checked, water's binding among O on Ru and CO's barrier to burning among O on Rh (with 0.44 of a layer, against the measured 0.5), and the mean absolute error was 0.18 eV (20% of the mean size) in rev-vdW-DF2, 0.33 (37%) in r²SCAN+rVV10, 0.18 (21%) in optB88-vdW and 0.27 (30%) in RPBE. These are too few for a pass.", "A lower arrangement may exist. A fragment that is no step's reactant has seldom had such a start.", "Of 161 random states and tops on covered faces, a search twice as long from another seed found one lower by over 0.1 eV for 29 (18%), by 1.12 eV at most, and only a higher one for 25. It found one for 1 of the 2 that had none.", "In 14 random cases with no spin in the narrower cells, VASP's r²SCAN+rVV10 gave the saddles' heights over their two ends within 0.008 eV of this program's on average (1.0% of their mean size), and 0.04 eV at worst."], "search": "The learned potential PET-MAD relaxed 112 starts, and then 64 changes to the lowest. Another learned potential relaxed the lowest again, with more starts. DFT relaxed 4 of the proposed structures.", "reaction": "3 HF(g) + SiH4(g) → SiF3* + 3.5 H2(g)", "its_energy_eV": {"covered": {"rev-vdW-DF2": -4.51, "r²SCAN+rVV10": -4.99, "optB88-vdW": -4.69, "RPBE": -3.74, "range": "1.25 eV, 28% of their mean size (0.48 eV without RPBE)", "signs": "agree"}, "clean": {"rev-vdW-DF2": -4.62, "r²SCAN+rVV10": -4.94, "optB88-vdW": -4.82, "RPBE": -3.95}}, "rise_from_the_clean_face_eV": {"rev-vdW-DF2": 0.11, "r²SCAN+rVV10": -0.05, "optB88-vdW": 0.13, "RPBE": 0.21, "range": "0.26 eV, 208% of their mean size (0.18 eV without RPBE)", "signs": "differ"}, "in_rev-vdW-DF2": {"bonded": "Si to 1 Si", "bonded_on_the_clean_face": "Si to 1 Si", "bonds_to_the_slab_Å": {"Si2–Si(l)": [2.33]}, "own_bonds_Å": {"F1–Si2": 1.6, "Si2–F3": 1.6, "Si2–F4": 1.6}, "bader_charge_e": -0.27, "bader_charges_e": {"F1": -0.86, "Si2": 2.29, "F3": -0.84, "F4": -0.86}, "work_function_eV": {"the_layer_alone": 4.62, "with_it": 4.91}, "wavenumbers_cm-1": "26 42 46 142 148 159 288 299 432 788 896 900", "structure_Å": "F1 0.00 0.00 2.70; Si2 0.71 -1.43 2.64; F3 0.04 -2.32 3.78; F4 2.24 -1.22 3.07; Si(l) 0.49 -2.50 0.58"}, "doubts": ["Some of these results are doubtful; see the notes after them."], "notes_on_the_results": {"doubts": ["SiF3* moves distant atoms of the slab or the layer by up to 0.9 Å, so its energy may include a change of the face itself."]}, "run_times": ["a search for a fragment's layers with the learned potential PET-MAD (113 atoms): 2,237 s on 16 vCPUs (AMD EPYC).", "anneals by molecular dynamics, and relaxations with a learned potential, and not DFT (93 atoms): 83 s on one shared H100.", "relaxations with a learned potential, and not DFT, 2 runs (93 to 97 atoms): 1 to 28 s each on one shared H100.", "rev-vdW-DF2 relaxation of a slab in our DFT code, 9 runs (93 to 97 atoms): 57 to 196 s each on 16 vCPUs (AMD EPYC, Intel Xeon).", "rev-vdW-DF2 single point on a slab in our DFT code, with a search for lower electronic states, 5 runs (93 to 97 atoms): 21 to 367 s each on 16 vCPUs (AMD EPYC, Intel Xeon).", "a search for a fragment's poses with the learned potential PET-MAD (97 atoms): 654 s on 16 vCPUs (Intel Xeon).", "r²SCAN+rVV10 single point on a slab in our DFT code, with a search for lower electronic states, 3 runs (93 to 97 atoms): 89 to 203 s each on 16 vCPUs (AMD EPYC, Intel Xeon).", "optB88-vdW single point on a slab in our DFT code, with a search for lower electronic states, 3 runs (93 to 97 atoms): 35 to 60 s each on 16 vCPUs (AMD EPYC).", "RPBE single point on a slab in our DFT code, with a search for lower electronic states, 3 runs (93 to 97 atoms): 24 to 49 s each on 16 vCPUs (AMD EPYC).", "rev-vdW-DF2 force constants of an adsorbate by finite differences in our DFT code (97 atoms): 388 s on 16 vCPUs (AMD EPYC)."]}